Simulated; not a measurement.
{"formula": "Cr2CoPd9", "space_group": "P4/mmm", "property": "Bader charges", "method": {"name": "r²SCAN, with Bader's analysis of the density", "program": "our DFT code", "known_error": "In our tests on over 100 crystals, our DFT code's and VASP's mean charges of an element differed by 0.01 e in the median, and by about 0.3 e at most, in perchlorates, where our DFT code's match a calculation with all the electrons."}, "notes": ["Sites are numbered by element in the order of the structure's list, and are given only where an element's atoms differ by 0.05 e or more.", "A Bader charge is not an oxidation state: in a salt it's usually smaller, and in an alloy it also counts how the atoms share the space.", "Our own script averages the atoms' charges, and gives any maximum of the density on a bond between two like atoms of a non-metal or metalloid to those atoms.", "Electrons between the atoms, as in an electride, count as an atom's unless the density has a maximum there.", "The remaining notes are on the crystal's structure and ground state.", "r²SCAN puts the magnetic metals Cr, Fe and Co too low in energy beside many of their compounds, so one that has been made can seem unstable, most of all where that element is among its competing phases.", "r²SCAN can give a metal moments that are too large, or that the real one lacks, and can choose the wrong order."], "values": {"mean_charges_e": {"Cr": 1.02, "Co": 0.58, "Pd": -0.29}, "charges_of_unlike_sites_e": {"Pd1": -0.19, "Pd2": -0.34, "Pd3": -0.35, "Pd4": -0.27}, "mean_basin_volumes_Å3": {"Cr": 10.7, "Co": 11.1, "Pd": 15.8}}, "structure": {"cell": {"a": 3.867, "c": 11.703}, "sites": [["Cr", "2g", 0, 0, 0.3326], ["Co", "1a", 0, 0, 0], ["Pd", "1c", 0.5, 0.5, 0], ["Pd", "2e", 0, 0.5, 0.5], ["Pd", "2h", 0.5, 0.5, 0.3318], ["Pd", "4i", 0, 0.5, 0.1642]], "relaxed_in": "r²SCAN", "starting_structure": "a calculated one from the Alexandria database"}, "ground_state": {"method": "r²SCAN", "program": "our DFT code", "energy_above_hull_meV_per_atom": 16, "magnetic_order": "antiferromagnetic"}, "run_times": {"this_property": ["Our DFT code, r²SCAN single point with Bader charges (24 atoms, 243 k-points, spin-polarised): 46 s on 16 vCPUs (Intel Xeon)."]}}